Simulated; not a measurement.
{"formula": "Co3MnS4", "space_group": "P-43m", "property": "dielectric response", "method": {"name": "r²SCAN+U (U = 2.3 eV on Co and 1.7 eV on Mn) finite displacements for the vibrations and the Born charges, by forces and Berry phases, and HSE06 perturbation theory for the electronic permittivity, at 0 K, in its magnetic order", "program": "dft", "known_error": "In our tests of this method on magnetic insulators in which HSE06 gave a value, most of them with a U, the electronic permittivity was typically 5% from the measured one (12 crystals, whose mean errors reached 10%), and the static one typically 7% (15, many measured at room temperature, whose mean errors reached 21%)."}, "notes": ["Perturbation theory here doesn't take r²SCAN with spin, so the electronic permittivity is HSE06's, on the same structure.", "The indices and the reflectance, at normal incidence, hold well below the gap and above the vibrations, and the polarisability is by Clausius and Mossotti's relation.", "Tensors have x along a and y in the plane of a and b, and a Born tensor is that of the atom at its site's listed position, with a row for each direction of the field.", "The listed frequencies are harmonic, at Γ and transverse, with each degenerate set given once. Stability away from Γ wasn't calculated.", "The static permittivity is for a cell that keeps its shape, so it leaves out any part from a piezoelectric strain.", "The remaining notes are on the crystal's structure and ground state.", "r²SCAN's large moments can open a gap in a chalcogenide or pnictide of Fe, Co or Ni that is really a metal, as FeSe is, though a real gap may also be over twice as wide.", "r²SCAN can choose the wrong magnetic order, or give one to a crystal that really has none."], "caution": "Some of these results are doubtful; see the notes after them.", "structure": {"cell": {"a": 5.367}, "sites": [["Co", "3c", 0, 0.5, 0.5], ["Mn", "1b", 0.5, 0.5, 0.5], ["S", "4e", 0.2562, 0.2562, 0.2562]], "relaxed_in": "r²SCAN", "starting_structure": "a calculated one from the Alexandria database"}, "values": {"static_permittivity": 7.72, "electronic_permittivity": 5.69, "ionic_permittivity": 2.02, "refractive_index": 2.39, "principal_refractive_indices": [2.386, 2.386, 2.386], "birefringence": 0.0, "reflectance_below_the_gap": 0.168, "electronic_polarisability_Å3_per_formula_unit": 24.6, "static_permittivity_tensor": [[7.72, 0, 0], [0, 7.72, 0], [0, 0, 7.72]], "electronic_permittivity_tensor": [[5.69, 0, 0], [0, 5.69, 0], [0, 0, 5.69]], "born_charges_e": [{"site": "Co", "mean": 1.67, "tensor": [[2.95, 0, 0], [0, 1.03, 0], [0, 0, 1.03]]}, {"site": "Mn", "mean": 1.03}, {"site": "S", "mean": -1.51, "tensor": [[-1.51, 0.31, 0.31], [0.31, -1.51, 0.31], [0.31, 0.31, -1.51]]}], "infrared_active_frequencies_cm-1": [163, 192, 284, 353], "permittivity_that_each_adds": [0.25, 0.15, 1.5, 0.13], "other_optical_frequencies_cm-1": [104, 261, 279, 302], "highest_polar_longitudinal_frequency_cm-1": 360}, "ground_state": {"method": "r²SCAN", "program": "dft", "energy_above_hull_meV_per_atom": 132, "magnetic_order": "ferrimagnetic"}, "notes_on_the_results": {"notes": ["In r²SCAN the gap is under 0.3 eV, so the crystal was relaxed again in r²SCAN+U, with a U of 2.3 eV on Co and 1.7 eV on Mn. These results are for that crystal, and the structure that is given is the one from which it began. The new cell is 9.1% larger, and its gap on the k-mesh is 1.45 eV.", "Of the 2.02 that the ions add to the mean permittivity, 1.50 comes from the vibration at 284 cm⁻¹ (kinetic energy 58% S and 40% Co) and 0.25 from that at 163 cm⁻¹ (49% Mn, 28% Co and 23% S). The polar vibrations' mean frequency, weighted by what each adds and taken over inverse squares, is 248 cm⁻¹.", "The lowest optical vibration's kinetic energy is 79% Co and 21% S, and the highest one's 55% S, 33% Mn and 12% Co.", "In r²SCAN+U the crystal relaxed again to a volume 9% larger than the given structure's. So the given structure's own values may differ.", "Where the gap without exact exchange is narrow or closed, as it is here, HSE06's electronic permittivity can be far off.", "For comparison, the crystal was relaxed again and calculated wholly in PBEsol, with a U of 3.32 eV on Co and 3.9 eV on Mn. Against the new cell's, its volume there is 4.9% smaller. Its gap on the k-mesh is then 0.81 eV. That gives a mean electronic permittivity of 8.61 and a static one of 10.6, with the lowest vibration at 103 cm⁻¹. That relaxation, and any run in PBEsol with phonons or Berry phases, count in this record's times, but not in its values."]}, "run_times": {"this_property": ["r²SCAN+U single point, 5 runs (8 atoms, spin-polarised): from 12 s (32 k-points, light settings) to 47 s (256 k-points) on 4 vCPUs (Intel Xeon), summing to 2.0 min.", "r²SCAN+U search for the lowest filling of the orbitals, 2 runs (8 atoms, 3×3×3 k-mesh, spin-polarised, light settings): 13 to 21 s each on 4 vCPUs (Intel Xeon).", "r²SCAN+U relaxation (8 atoms, 54 k-points, spin-polarised, 5 steps): 27 s on 4 vCPUs (Intel Xeon).", "r²SCAN+U single point with band energies, 2 runs (8 atoms, 256 k-points, spin-polarised): 25 s (bands at 15 k-points) and 67 s (bands at 36 k-points) on 4 vCPUs (Intel Xeon).", "r²SCAN+U finite-difference Γ-point phonons with their ground state (8 atoms, 5×5×5 k-mesh, spin-polarised): 2.9 min on 16 vCPUs (Intel Xeon).", "r²SCAN+U single point with Berry-phase polarisation, 6 runs (8 atoms, 6×6×6 k-mesh, spin-polarised): 21 s to 1.9 min each on 4 vCPUs (Intel Xeon), summing to 6.2 min.", "HSE06 single point (8 atoms, 32 k-points, spin-polarised): 65 s on 16 vCPUs (Intel Xeon).", "HSE06 DFPT permittivity and Born charges with their ground state (8 atoms, 32 k-points, further k-points of its own for the field's response, spin-polarised): 2.7 min on 16 vCPUs (Intel Xeon).", "PBEsol+U single point, 5 runs (8 atoms, spin-polarised): from 8 s (32 k-points, light settings) to 18 s (54 k-points) on 4 vCPUs (Intel Xeon), summing to 60 s.", "PBEsol+U search for the lowest filling of the orbitals, 2 runs (8 atoms, 3×3×3 k-mesh, spin-polarised, light settings): 5 to 15 s each on 4 vCPUs (Intel Xeon).", "PBEsol+U relaxation, 2 runs (8 atoms, spin-polarised): 12 s (108 k-points, 2 steps) and 19 s (54 k-points, 5 steps) on 4 vCPUs (Intel Xeon).", "PBEsol+U single point with band energies, 3 runs (8 atoms, 256 k-points, spin-polarised): from 15 s (bands at 7 k-points) to 23 s (bands at 48 k-points) on 4 vCPUs (Intel Xeon), summing to 58 s.", "PBEsol+U DFPT Γ-point phonons, permittivity and Born charges with their ground state (8 atoms, 128 k-points, further k-points of its own for the field's response, spin-polarised): 55 s on 16 vCPUs (Intel Xeon).", "Together these used 2.9 vCPU-hours."]}}